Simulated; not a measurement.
{"formula": "BaAg2Sn2", "space_group": "I4/mmm", "property": "electron–phonon coupling and superconductivity", "method": {"name": "An attempt at harmonic phonons and their coupling to the electrons by linear response in r²SCAN, without spin–orbit coupling, and then at the isotropic Eliashberg equations, with an assumed μ* of 0.13, the conventional value (arXiv:cond-mat/9604124), which we take at the phonons' root mean square energy", "program": "dft", "known_error": "In our tests, several metals that have been made had an imaginary phonon in PBEsol, and of the 48 that didn't, three had one in r²SCAN."}, "notes": ["The DFT code relaxed the crystal again in r²SCAN, where its volume is the same. Linear response gave its harmonic phonons and their coupling to the electrons, on a mesh that stands for a supercell 18 Å wide. The electrons' smearing of 0.4 eV, with which the phonons were calculated, can hide a weak charge-density wave. For the sums over the Fermi surface, the phonons and their coupling were interpolated onto a much denser mesh."], "caution": "Some of these results are doubtful; see the notes after them.", "structure": {"cell": {"a": 4.85, "c": 11.504}, "sites": [["Ba", "2a", 0, 0, 0], ["Ag", "4d", 0, 0.5, 0.25], ["Sn", "4e", 0, 0, 0.3746]], "relaxed_in": "r²SCAN", "starting_structure": "a measured one from the Crystallography Open Database"}, "values": {"electron_phonon_coupling_lambda": null, "superconducting_temperature_K": null}, "ground_state": {"method": "r²SCAN", "program": "dft", "energy_above_hull_meV_per_atom": 0, "magnetic_order": "none"}, "notes_on_the_results": {"notes": ["No value is given. Its phonons are real at the calculated wavevectors but come out imaginary between them, as they do in a crystal that is nearly unstable, or on a mesh that is too coarse. There were 3 runs, in which the phonons' mesh, the k-points and the Fermi surface's mesh stood for supercells of the following widths. At 12, 35 and 115 Å, some phonons came out imaginary between the calculated wavevectors. At 14, 41 and 110 Å, the same happened. At 18, 36 and 143 Å, some phonons came out imaginary between the calculated wavevectors, and λ was 0.42. No larger mesh was tried, by our limits on a calculation's memory and time.", "The run's numbers follow all the same. They may be far off.", "Coupling: λ = 0.42, with 0.35 states per eV per atom at r²SCAN's Fermi level. The phonons that couple have a logarithmic mean of 6.4 meV and a root mean square of 9.8 meV, so λ⟨ω²⟩ = 40 meV². That product goes inversely as the mass of the atoms that move, so it weighs light atoms most, and compares the strength of scattering only between crystals of like masses. The highest phonon is 19.9 meV.", "Phonons under 6.8 meV give half of λ. By wavevector, the 40% of the zone that couples most strongly gives half. The three lowest of the 15 branches give 48%. By the atoms that move, Ba gives 0.06, Ag gives 0.18 and Sn gives 0.18.", "Transition: the isotropic Eliashberg equations give 0.14 K with an assumed repulsion of μ* = 0.13 at the phonons' root mean square energy, 0.31 K with 0.10 and none down to 0.1 K with 0.16. McMillan's formula gives 0.18 K, and Allen and Dynes's 0.19 K.", "The anisotropic equations, which let the gap vary over the Fermi surface as it can in a clean crystal, and follow the density of states away from the Fermi level, give 0.15 K. At a quarter of that temperature, the middle 90% of the states at the Fermi level have gaps of 0.017 to 0.025 meV, a spread of 36% of their mean. With a transition under 1 K, that spread is unsure, and isn't among the values.", "The coupling makes the electrons 1 + λ = 1.42 times as heavy, and with that their heat capacity over the temperature is γ = 5.87 mJ/(mol K²) per formula unit. The bands alone give a plasma energy of E = 5.2 eV and a Fermi speed of v = 0.88 × 10⁶ m/s, in the mean over directions. Without defects, the London penetration depth is then ħc√(1 + λ)/E = 46 nm. Mitrović's fit gives a superconducting gap of Δ = 0.0212 meV for the isotropic transition, and so a coherence length of ħv/(πΔ(1 + λ)) = 6160 nm.", "With an eighth of the points on the mesh for the Fermi surface, λ comes out within 1%, and the transition within 0.1 K. The full mesh's density of states is within 3% of the converged one. These numbers are from the run at 18, 36 and 143 Å. At q = (0.5, 0, 0.5) in the reciprocal axes of the cell that is given, where a distortion would double the primitive cell, the phonons are merely interpolated, so an instability there could be missed. The usual correction of the interpolated phonons, from the Fermi surface's mesh, couldn't be had, so they are interpolated plainly, which can put λ a fifth or more off.", "The remaining notes are on the crystal's structure and ground state.", "Learned potentials relaxed some other structures of this formula and put them higher, and DFT didn't calculate them, so one may still be lower."]}, "run_times": {"this_property": ["r²SCAN single point, 2 runs (5 atoms): 7 s (75 k-points) and 10 s (600 k-points) on 4 vCPUs.", "r²SCAN relaxation (5 atoms, 288 k-points, 3 steps): 12 s on 4 vCPUs (AMD EPYC).", "r²SCAN DFPT electron–phonon coupling with its ground state, Boltzmann resistivity and Eliashberg equations, stopped early after an imaginary phonon (5 atoms, 243 k-points, 9-point q-mesh): 26 min on 16 vCPUs (AMD EPYC).", "r²SCAN DFPT electron–phonon coupling with its ground state, Boltzmann resistivity and Eliashberg equations, stopped early after an imaginary phonon (5 atoms, 432 k-points, 16-point q-mesh): 42 min on 60 vCPUs (Intel Xeon).", "r²SCAN DFPT electron–phonon coupling with its ground state, Boltzmann resistivity and Eliashberg equations (5 atoms, 256 k-points, 32-point q-mesh, 16,384-point fine k- and q-mesh): 1.9 h on 60 vCPUs (Intel Xeon).", "Together these used 163 vCPU-hours."]}}